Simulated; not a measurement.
{"formula": "C8H12MnN10O2", "space_group": "Cc", "property": "effective masses", "method": {"name": "r²SCAN+rVV10 without spin–orbit coupling or phonons, as the bare bands' conductivity masses, averaged over each edge's carriers at 300 K", "program": "The DFT code and BoltzTraP2 26.3.1", "known_error": "We have no test on magnets or on bands as narrow as its electrons' and holes', whose masses depend strongly on the functional, and whose real carriers often hop as small polarons."}, "notes": ["A carrier's mass is the harmonic mean over directions.", "The distance to the next band is the least at one k-point, among the states within 0.1 eV of the edge.", "The moments are held in their order, which a real crystal may have lost at 300 K. Another order, even of nearly the same energy, can halve or double a heavy mass.", "Values are capped at 50 mₑ. A heavier mass is only rough, and the interpolation's noise can make it far too light.", "Coordinates of k are in the reciprocal axes of the conventional cell.", "The remaining notes are on the crystal's structure and ground state.", "Without a U, the gap in r²SCAN+rVV10 of a compound with moments on an open d shell can be several times too narrow.", "r²SCAN+rVV10 can choose the wrong magnetic order, or give one to a crystal that really has none."], "caution": "Some of these results are doubtful; see the notes after them.", "structure": {"cell": {"a": 9.279, "b": 18.164, "c": 8.326, "beta": 114.25}, "sites": [["Mn", "4a", 0.0005, 0.1328, -0.0015], ["C", "4a", 0.0081, 0.0165, 0.6979], ["C", "4a", 0.0159, 0.442, 0.8331], ["C", "4a", 0.1566, 0.445, 0.7819], ["C", "4a", 0.2856, 0.4909, 0.913], ["C", "4a", 0.2929, 0.2326, 0.2844], ["C", "4a", 0.3386, 0.1778, 0.7339], ["C", "4a", 0.3508, 0.2274, 0.5959], ["C", "4a", 0.4854, 0.1809, 0.907], ["O", "4a", 0.2927, 0.4416, 0.3954], ["O", "4a", 0.3971, 0.2919, 0.6287], ["N", "4a", 0.0619, 0.0521, 0.2105], ["N", "4a", 0.0894, 0.0549, 0.8453], ["N", "4a", 0.1823, 0.0551, 0.3712], ["N", "4a", 0.1993, 0.0074, 0.951], ["N", "4a", 0.2079, 0.2069, 0.1216], ["N", "4a", 0.2255, 0.2573, 0.0126], ["N", "4a", 0.304, 0.1967, 0.4339], ["N", "4a", 0.3169, 0.3093, 0.1052], ["N", "4a", 0.3625, 0.2959, 0.2783], ["N", "4a", 0.3881, 0.4532, 0.0541], ["H", "4a", 0.0112, 0.2624, 0.4527], ["H", "4a", 0.0882, 0.3426, 0.3934], ["H", "4a", 0.0489, 0.4152, 0.9609], ["H", "4a", 0.1212, 0.4707, 0.6529], ["H", "4a", 0.2001, 0.3895, 0.7762], ["H", "4a", 0.2368, 0.1974, 0.7566], ["H", "4a", 0.2639, 0.1424, 0.4184], ["H", "4a", 0.3127, 0.1215, 0.6842], ["H", "4a", 0.3659, 0.3974, 0.0622], ["H", "4a", 0.4186, 0.0884, 0.2344], ["H", "4a", 0.4644, 0.1495, 1.0069], ["H", "4a", 0.4721, 0.0028, 0.3394]], "relaxed_in": "r²SCAN+rVV10", "starting_structure": "a measured one from the Crystallography Open Database"}, "values": {"electron_mass_mₑ": 29, "electron_masses_by_direction_mₑ": {"along b": 21, "at 2° from [10−1]": 29, "at 9° from [101]": 43}, "electron_density_of_states_mass_mₑ": 10, "effective_density_of_conduction_states_at_300_K_per_cm3": 8.2e+20, "conduction_bottom_at": "zone-boundary point k = (0.5, 0.5, 0)", "distance_to_the_next_conduction_band_of_its_spin_eV": 0.16, "hole_mass_mₑ": "over 50", "hole_masses_by_direction_mₑ": {"along b": "over 50", "at 10° from the normal to the ab plane": "over 50", "at 10° from a": "over 50"}, "hole_density_of_states_mass_mₑ": 19, "effective_density_of_valence_states_at_300_K_per_cm3": 2.1e+21, "valence_top_at": "zone-boundary point k = (0, 0, 0.5)", "distance_to_the_next_valence_band_of_its_spin_eV": 0.28}, "ground_state": {"method": "r²SCAN+rVV10", "program": "dft", "energy_above_hull_meV_per_atom": 203, "magnetic_order": "antiferromagnetic"}, "notes_on_the_results": {"notes": ["The conduction band comes within 0.02 eV of its bottom at the zone-boundary point k = (0.5, 0.5, 0) too.", "The valence band comes within 0.02 eV of its top at the zone-boundary point k = (0.5, 0.5, 0) too.", "Holes, whose edge lies at the zone-boundary point k = (0, 0, 0.5): 68 mₑ along b, 120 at 10° from the normal to the ab plane and 1100 at 10° from a, with a harmonic mean of 130. Their band comes within 0.02 eV of that edge at the zone-boundary point k = (0.5, 0.5, 0), where the gap counts as direct. Their density-of-states mass, with all bands and valleys, is 18.9 mₑ. At the edge's own wavevector, the next band of its spin lies 0.30 eV lower. Among the states within 0.1 eV of the edge, that vertical distance falls to about 0.28 eV.", "The gap of these bands, 2.67 eV, is well under HSE06's, 4.46, so their edges may be other states than the real ones, or have other shapes.", "The remaining notes are on the crystal's structure and ground state.", "Its volume ends 7% smaller than in the measured structure from which it began."]}, "run_times": {"this_property": ["r²SCAN+rVV10 single point with band energies, 4 runs (66 atoms, 64 k-points, spin-polarised): from 2.9 min (bands at 64 k-points) to 8.5 min (bands at 320 k-points) on 16 vCPUs (AMD EPYC), summing to 22 min.", "BoltzTraP2, band interpolation and Boltzmann transport (66 atoms, 12 bands, 83 irreducible k-points): 4 s on 4 vCPUs (Intel Xeon).", "Together these used 5.9 vCPU-hours."]}}